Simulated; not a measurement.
{"film": "amorphous InGaZnO₄ of low density (4.75 g/cm³)", "defect": "one H in an oxygen vacancy", "method": "Plane-wave PAW DFT in VASP 6.6.1, with the potentials In_d, Ga_d_GW, Zn, O and H, at 450 eV, in a periodic amorphous cell of about 72 metal atoms, made self-consistent at the one k-point (¼, ¼, ¼). Each run begins with a rough one in PBEsol, which in a charged cell gives a BRMIX warning, as it starts from neutral atoms. Every run is a single point at a structure that r²SCAN relaxed in our DFT code, in a cell that a learned potential had quenched. A defect's structure is a minimum from a search about one site. It needn't be the lowest there, nor its charge the stable one. The cell has one defect for about 100 O, and a uniform background cancels any charge. Its O are matched to the perfect film's by the least movement, which also names any vacant site, and a distance from the defect is from the nearest of that site and its H. r²SCAN and LAK are meta-GGAs, and HSE06 is a screened hybrid. A shift is a core electron's binding energy, as XPS sees it, less its element's mean in the perfect cell. An initial-state shift has no hole, and is that of the depth of r²SCAN's 1s level, for the metals too. A shift with the hole comes from the cost in total energy of taking an electron from one atom's O 1s, In 3d, Ga 2p or Zn 2p shell and out of the cell, while the valence electrons relax, without spin, and the atoms and the other core electrons are held. That cost less the 1s level's depth is set against its mean over eight O, or two atoms of that metal, drawn at random from the perfect cell, and the difference is added to the initial-state shift. A defect's cell is aligned with the perfect one on the levels of the half of the atoms that lie furthest from the defect. The atoms described are any hydroxyl's O, the nearest metal to any H on metal and, where electrons are trapped, the nearby metal or pair of metals whose spheres gain most s electrons in r²SCAN. Beside an H, those must also match the metals that hold the electrons in our DFT code. If that leaves no O or no metal, the most changed one is added, which is that within 4 Å whose 1s level the defect moves most, up or down. In, Ga and Zn count as bonded to O within 2.65, 2.35 and 2.5 Å, and to H within 2.45, 2.2 and 2.25, and H to O within 1.3.", "film's_making": "The film is modelled by 8 cubic, periodic and stoichiometric cells of 168 atoms, with no surface and no hydrogen of their own. A learned potential cooled each from a melt, at 10 K/ps from 1,900 to 700 K, in a swollen box that it then released, which left it less dense, with wider voids. r²SCAN relaxed the cells to zero pressure, though a cube keeps a shear stress of about 1 GPa, and aged them: it put a vacancy (neutral, and +2) or a proton at each O, or a hydride beside each metal atom, relaxed, undid that and relaxed again, and kept any form that was over 0.04 eV lower with no O–O or metal–metal bond. A wider search can still find lower ones. A sputtered or ALD film isn't made so, and its structure may differ.", "known_errors": "An initial-state shift can have the wrong sign beside a defect: in our first 450 or so defects, r²SCAN's hole added 0.4 to 1.0 eV at a hydroxyl, and took 0.3 to 1.0 eV from a metal with trapped electrons, 0.2 ± 0.1 from a hydride's metal and 0.1 ± 0.2 from an O beside a vacancy. Beside a charged defect that was alone, with no free carriers, the shifts would be roughly 0.2 eV higher for each positive charge and lower for each negative one, which can be 100% of them, and that isn't added. The few drawn atoms leave the zero of the shifts with a hole unsure by about 0.04 eV, or 8% of a shift of 0.5 eV. In five defects' cells, a cutoff of 600 eV or four k-points moved r²SCAN's shifts by at most 0.01 eV, or 2% of their mean size. Between gases, such shifts were within about 5% of those of PySCF with all electrons, though each metal had only two or three gases. No larger cell was tried, and no second code has repeated a film.", "lab_check": "Against hydroxyls' measured O 1s shifts in eight crystalline hydroxides and oxyhydroxides, r²SCAN's were 14% (0.16 eV) off on average, mostly too small, which passes our bar of 25%. LAK's and HSE06's were 12% off. In amorphous InGaZnO₄, ZnGa₂O₄ and ZnAl₂O₄, seven separations of O 1s from a metal's line, less the same in that metal's own oxide, were 92% (0.23 eV) off in r²SCAN, which misses that bar, though the sources themselves scatter by 0.1 to 0.3 eV. The shifts of metal–metal bonds in GaSe and InSe had the right sign and were 33% too small, but are too few for a test. No shift at a vacancy or a hydride was checked.", "series": "XPS shifts: single H atoms in oxygen vacancies in amorphous InGaZnO₄ of low density (4.75 g/cm³)", "cell": {"name": "cell 8, site 99, from a later search", "atoms_with_no_defect": "In24 Ga24 Zn24 O96", "side_Å": 13.98, "film's_density_g/cm³": 4.75}, "charge": "−1", "hydrogen_is": "H on metal", "metals_about_the_vacant_site_in_the_perfect_film": "In2GaZn", "atoms_within_4_Å_of_the_defect_or_described_below,_by_their_numbers_in_this_cell,_xyz_in_Å": "the vacant site: 0.66 0.72 -0.85; H 167: 0.00 0.00 0.00; Ga 42: -1.17 1.04 -0.07; In 16: 1.70 1.88 -0.14; O 78: -0.39 2.76 -0.29; In 6: 2.37 -0.43 -2.06; Zn 61: -0.99 -1.56 1.57; O 160: -2.06 0.41 1.47; O 131: 0.20 -1.29 -2.49; O 125: -0.11 -2.70 0.29; Zn 50: -0.34 0.30 -3.36; O 127: 0.74 -1.11 2.42; O 166: -2.14 0.68 -1.62; O 84: 1.18 2.04 1.93; O 132: 1.65 0.74 -3.77; Ga 47: -0.64 -2.67 -1.44; Ga 38: 1.00 0.60 3.01; O 144: 2.80 -1.80 -0.48; Zn 57: 1.94 2.62 -3.40; O 165: 4.21 0.52 -1.49; Ga 28: -0.36 4.21 -1.43; O 147: 1.16 4.10 -2.49; O 85: 3.54 3.11 0.01; O 101: -2.45 -2.61 -1.54; In 14: 1.88 -3.45 0.36; O 77: -1.24 1.68 -4.19", "about_this_form": ["In r²SCAN this form's highest filled level lies over the conduction edge or within 0.3 eV of it, so in a larger cell the band may take its electrons.", "The perfect film here is a lower form of the cell, to which the search for this defect led, though the drawn atoms are the first form's.", "Its H is bonded as at charge +1, and metals nearby trap the two further electrons. Except in Ga-rich films with no In, such forms nearly always lie over their site's form at +1 in HSE06, even with the Fermi level at the conduction edge."], "atoms": [{"line": "O 1s of atom 165", "is": "the most changed O within 4 Å", "neighbours_(and_how_many_O_each_metal_has)": "Ga at 1.88 Å (4 O), In at 2.10 Å (5 O), In at 2.14 Å (5 O)", "from_the_defect_Å": 3.61, "in_the_perfect_film": "Ga at 1.86 Å (4 O), In at 2.13 Å (5 O), In at 2.16 Å (6 O)", "moved_from_there_Å": 0.73, "initial-state_shift_in_r²SCAN_eV": -0.15, "of_which_the_change_from_the_perfect_film_eV": -0.47, "shift_with_the_hole_eV": {"r²SCAN": -0.35, "LAK": -0.34, "HSE06": -0.35}}, {"line": "Ga 2p of atom 42", "is": "the nearest metal to an H on metal", "neighbours": "O at 1.86, 1.89 and 1.90 Å; H at 1.57 Å; nearest metal In at 3.00 Å", "from_the_defect_Å": 1.57, "in_the_perfect_film": "O at 1.83, 1.87, 1.88 and 1.88 Å; nearest metal In at 2.92 Å", "moved_from_there_Å": 0.2, "initial-state_shift_in_r²SCAN_eV": 0.34, "of_which_the_change_from_the_perfect_film_eV": 0.0, "shift_with_the_hole_eV": {"r²SCAN": 0.1, "LAK": 0.12, "HSE06": 0.09}}, {"line": "In 3d of atom 16", "is": "a metal with a share of the trapped electrons", "neighbours": "O at 2.14, 2.22 and 2.27 Å; nearest metal Ga at 3.00 Å", "from_the_defect_Å": 1.71, "in_the_perfect_film": "O at 2.10, 2.10, 2.11, 2.20 and 2.29 Å; nearest metal Ga at 2.92 Å", "moved_from_there_Å": 0.6, "s_electrons_gained_in_r²SCAN": 0.24, "initial-state_shift_in_r²SCAN_eV": 0.24, "of_which_the_change_from_the_perfect_film_eV": -0.17, "shift_with_the_hole_eV": {"r²SCAN": -0.46, "LAK": -0.38, "HSE06": -0.5}}, {"line": "In 3d of atom 6", "is": "a metal with a share of the trapped electrons", "neighbours": "O at 2.13, 2.14, 2.14, 2.19 and 2.38 Å; nearest metal Zn at 2.88 Å", "from_the_defect_Å": 2.39, "in_the_perfect_film": "O at 2.09, 2.16, 2.17, 2.20, 2.22 and 2.28 Å; nearest metal Zn at 2.85 Å", "moved_from_there_Å": 0.31, "s_electrons_gained_in_r²SCAN": 0.05, "initial-state_shift_in_r²SCAN_eV": -0.07, "of_which_the_change_from_the_perfect_film_eV": 0.16, "shift_with_the_hole_eV": {"r²SCAN": -0.51, "LAK": -0.49, "HSE06": -0.56}}], "other_atoms_within_4_Å": {"columns": "the atom (and its neighbours), its distance from the defect in Å, its initial-state shift in r²SCAN, and the change in that from the perfect film, in eV", "rows": ["O 78 (InGa2) 2.35 0.22 0.10", "Zn 61 (4 O) 2.43 0.01 0.15", "O 160 (Ga2Zn) 2.56 0.44 -0.13", "O 131 (InGaZn2) 2.64 0.49 0.11", "O 125 (InGaZn) 2.71 -0.37 -0.01", "Zn 50 (3 O, was 5 O) 2.73 0.78 0.53", "O 127 (Ga2Zn) 2.76 0.20 0.08", "O 166 (In2Ga, was In2GaZn) 2.77 0.43 -0.21", "O 84 (InGaZn) 3.04 0.12 -0.09", "O 132 (In2Zn2) 3.08 0.38 0.20", "Ga 47 (4 O) 3.10 -0.24 0.15", "Ga 38 (4 O) 3.23 0.15 -0.06", "O 144 (In3) 3.33 -0.41 0.00", "Zn 57 (4 O) 3.42 0.35 -0.06", "Ga 28 (4 O) 3.68 0.14 0.04", "O 147 (InGaZn) 3.79 -0.17 -0.26", "O 85 (InGaZn) 3.84 -0.01 -0.46", "O 101 (InGa2) 3.90 -0.17 0.04", "In 14 (5 O) 3.94 -0.34 0.06", "O 77 (In2Zn) 3.96 0.16 0.20"]}, "initial-state_shifts_in_r²SCAN_of_the_cell's_95_O": {"mean_change_from_the_perfect_film_of_the_14_within_4_Å_eV": -0.06, "greatest_eV": {"here": 0.78, "at_the_same_sites_in_the_perfect_film": 0.77}, "number_over_+0.8_eV": {"here": 0, "at_the_same_sites_in_the_perfect_film": 0}}, "rough_addition_to_the_shifts_beside_the_defect_if_it_were_alone,_with_no_background_or_free_carriers,_as_a_point_charge_in_the_film's_calculated_static_permittivity_eV": -0.3, "mean_seconds_for_one_hole_on_16_vCPUs,_with_the_last_two_starting_from_r²SCAN's_orbitals": {"the start in PBEsol": 312, "r²SCAN": 491, "LAK": 610, "HSE06": 2408}, "run_times": ["r²SCAN ground state, with core levels and field gradients, in VASP, 2 runs (168 atoms): 540 to 841 s each on 16 vCPUs (AMD EPYC, Intel Xeon).", "single points with a core hole in r²SCAN, then LAK, then HSE06, in VASP, 4 runs (168 atoms): 2,592 to 4,451 s each on 16 vCPUs (AMD EPYC, Intel Xeon).", "LAK ground state, with core levels and field gradients, in VASP (168 atoms): 851 s on 16 vCPUs (Intel Xeon).", "HSE06 ground state, with core levels and field gradients, in VASP (168 atoms): 3,745 s on 16 vCPUs (Intel Xeon)."]}